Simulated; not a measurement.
{"formula": "KCd2Cl5", "space_group": "Cmcm", "property": "relaxed structure and formation energy", "method": {"name": "r²SCAN+rVV10", "program": "dft"}, "notes": ["A learned potential took the relaxation's first steps, and DFT finished it. No distortion of lower symmetry was looked for, except any that an order of spins or orbitals brings, so the crystal may be unstable against one.", "The hull is built from a list of measured and predicted phases of these elements, in the same method. Most of those were relaxed by a learned potential and then loosely by DFT, which in a few left the potential's cell as it was.", "A label such as Cl1 counts that element's sites, in the structure's order.", "The formation energy is relative to bcc K, hcp Cd and Cl₂ molecules.", "Our list of phases has no other structure of this formula, so none was compared.", "The gap of a halide in r²SCAN+rVV10 is typically 25 to 35% too narrow, by our tests."], "values": {"formation_energy_eV_per_atom": -1.637, "energy_above_hull_meV_per_atom": 36, "cohesive_energy_eV_per_atom": 2.9, "band_gap_eV": 3.41, "gap_is_direct": false, "least_direct_gap_eV": 3.54, "density_g_per_cm3": 3.56, "volume_Å3_per_atom": 25.7, "magnetic_order": "none", "dimensions_of_bonding": 3, "is_polar": false, "nearest_neighbours_Å": {"Cd–Cl": 2.56, "K–Cl": 3.16}, "neighbours": {"K": "9 Cl (7 at 3.16 to 3.38 and 2 at 3.87 Å) [2 more Cl at 4.10 Å]", "Cd": "6 Cl at 2.56 to 2.70 Å [CdCl₆ octahedron, angles 84 to 99°]", "Cl1": "2 Cd at 2.62 Å (140° apart) and 3 K (1 at 3.16 and 2 at 3.87 Å)", "Cl2": "3 Cd (1 at 2.63 and 2 at 2.70 Å) and 1 K at 3.38 Å", "Cl3": "2 Cd at 2.56 and 2.60 Å (96° apart) and 2 K at 3.18 Å"}, "shortest_distances_of_other_pairs_Å": {"Cd–Cd": 3.84}, "lowest_mixture_of_other_formulas": [{"formula": "KCdCl3", "space_group": "Pnma", "share_of_atoms": 0.625, "formation_energy_eV_per_atom": -1.818, "structure_is_from": "the Materials Project"}, {"formula": "CdCl2", "space_group": "R-3m", "share_of_atoms": 0.375, "formation_energy_eV_per_atom": -1.429, "structure_is_from": "the Materials Project"}], "energy_above_that_mixture_meV_per_atom": 36}, "structure": {"cell": {"a": 5.37, "b": 11.877, "c": 12.895}, "sites": [["K", "4c", 0, 0.0113, 0.25], ["Cd", "8f", 0, 0.3517, 0.0588], ["Cl", "4c", 0, 0.2772, 0.25], ["Cl", "8f", 0, 0.1571, 0.5384], ["Cl", "8f", 0, 0.445, 0.624]], "relaxed_in": "r²SCAN+rVV10", "before_relaxation": {"source": "a calculated one from the Alexandria database", "space_group": "Cmcm", "cell": {"a": 5.476, "b": 12.488, "c": 13.109}, "sites": [["K", "4c", 0, 0.031, 0.25], ["Cd", "8f", 0, 0.3533, 0.0576], ["Cl", "4c", 0, 0.2839, 0.25], ["Cl", "8f", 0, 0.165, 0.5354], ["Cl", "8f", 0, 0.4509, 0.6222]]}}, "notes_on_the_results": {"notes": ["Through its 6 Cl, Cd shares edges with 3 Cd, and corners with 3 Cd (Cd–Cl–Cd 140 to 168°). That count leaves out K.", "No moments survive from a start with parallel spins.", "The band gap is indirect, from the zone-boundary point k = (0, 1, 0) to Γ. The least direct gap lies at Γ. Here k is in the reciprocal axes of the conventional cell."], "on_the_method": {"known_error": "On compounds with a large volume per atom in our tests, it missed measured formation enthalpies by 0.06 eV per atom and volumes by 1.7% on average. Its competing phases and elements may have used any of our builds. Put on one zero, their energies agreed within 0.13 meV per atom in nine of ten, but about one magnetic run in fifty ended in another state."}}, "run_times": {"relaxation_and_ground_state": ["The learned potential PET-MAD, first guess at the structure, which DFT may not use (16 atoms): 11 s on 4 vCPUs (AMD EPYC).", "r²SCAN+rVV10 single point (16 atoms, 24 k-points, spin-polarised): 23 s on 4 vCPUs (Intel Xeon).", "r²SCAN+rVV10 single point (16 atoms, 147 k-points): 7 s on 16 vCPUs (Intel Xeon).", "r²SCAN+rVV10 relaxation (16 atoms, 24 k-points, 5 steps): 17 s on 16 vCPUs (Intel Xeon).", "r²SCAN+rVV10 single point with band energies, 2 runs (16 atoms, 24 k-points): 5 s (bands at 20 k-points) and 14 s (bands at 51 k-points) on 16 vCPUs.", "r²SCAN+rVV10 single point with band energies (16 atoms, 24 k-points, bands at 6 k-points): 20 s on 4 vCPUs (Intel Xeon).", "Together these used 15 vCPU-minutes."]}}